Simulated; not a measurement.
{"formula": "NaTl2RhF6", "space_group": "Fm-3m", "property": "phonon spectrum", "method": {"name": "harmonic phonons by finite displacements in r²SCAN", "program": "The DFT code for the forces and phonopy 4.13 for the interpolation, with our own scripts for the force constants and sums", "known_error": "In our tests of r²SCAN on insulators without moments, the highest optical frequency at Γ, without any longitudinal shift, was typically 1.3% from the measured one (91 crystals) and the entropy at 298 K 1.2% (62), with nine in ten within about 6 and 4%, but one soft polar mode was 30% too low."}, "notes": ["The force constants are from frozen waves at 3 distinct wavevectors, on a superlattice that is at least 11 Å across.", "The LO–TO splitting is from Born charges and ε∞ found by perturbation theory with r²SCAN.", "The optical frequencies at Γ are without the shift of the longitudinal modes.", "The sums over the modes are given whether or not the crystal survives to each temperature, and leave out anharmonicity and thermal expansion.", "An instability between the calculated wavevectors could be missed, as could a weak one to a uniform strain.", "The Debye temperature is that of a Debye spectrum with the same mean frequency, and can lie far from the usual one, which rests on the sound waves.", "The dispersion's lines are in the reciprocal axes of the conventional cell, and run from Γ up to the wave that doubles the primitive cell. A point with * is interpolated, which is least sure for the lowest branches, and can make a real mode imaginary. At ζ = 0 the longitudinal modes have their shift for that direction.", "The vibrations are calculated without spin–orbit coupling, which can shift them with such heavy atoms.", "The remaining notes are on the crystal's structure and ground state.", "In our tests on compounds of Rh, Ir, Pd, Pt or Au with oxygen or a halogen, the gap in r²SCAN was typically 30 to 50% narrower than HSE06's, which may itself be too wide.", "With spin–orbit coupling a gap in r²SCAN is usually too narrow, so it needn't be nearer the real one than the gap without."], "structure": {"cell": {"a": 8.484}, "sites": [["Na", "4a", 0, 0, 0], ["Tl", "8c", 0.25, 0.25, 0.25], ["Rh", "4b", 0.5, 0.5, 0.5], ["F", "24e", 0.2657, 0, 0]], "relaxed_in": "r²SCAN", "starting_structure": "a measured one from the Crystallography Open Database"}, "values": {"has_imaginary_modes": false, "highest_frequency_cm-1": 549, "optical_frequencies_at_gamma_cm-1": [47, 47, 47, 58, 58, 58, 64, 64, 64, 157, 157, 157, 205, 205, 205, 210, 210, 210, 256, 256, 256, 492, 492, 507, 507, 507, 538], "highest_longitudinal_frequency_at_gamma_cm-1": 549, "frequencies_at_zone_boundary_cm-1": {"X": [34, 35, 35, 49, 49, 71, 71, 73, 73, 95, 95, 115, 169, 169, 200, 200, 204, 215, 215, 216, 228, 258, 258, 285, 492, 504, 504, 512, 519, 532], "L": [41, 41, 42, 42, 50, 55, 82, 82, 82, 82, 82, 122, 167, 167, 197, 204, 210, 210, 213, 213, 240, 240, 242, 273, 496, 496, 500, 500, 536, 547]}, "dispersion_cm-1": {"(ζ, 0, 0)": {"ζ = 0": [0, 0, 0, 47, 47, 47, 58, 58, 64, 64, 64, 99, 157, 157, 157, 205, 205, 209, 209, 209, 244, 256, 256, 261, 492, 492, 507, 507, 538, 549], "ζ = 1/2*": [26, 26, 41, 48, 48, 57, 61, 61, 68, 83, 83, 120, 163, 163, 195, 204, 204, 212, 212, 212, 214, 257, 257, 270, 492, 499, 506, 506, 533, 542], "ζ = 1": [34, 35, 35, 49, 49, 71, 71, 73, 73, 95, 95, 115, 169, 169, 200, 200, 204, 215, 215, 216, 228, 258, 258, 285, 492, 504, 504, 512, 519, 532]}, "(ζ, ζ, 0)": {"ζ = 0": [0, 0, 0, 47, 47, 47, 58, 58, 64, 64, 64, 99, 157, 157, 157, 205, 205, 209, 209, 209, 244, 256, 256, 261, 492, 492, 507, 507, 538, 549], "ζ = 1/2*": [31, 41, 42, 43, 54, 58, 73, 77, 82, 86, 89, 109, 167, 182, 197, 207, 208, 209, 211, 212, 219, 240, 264, 271, 494, 495, 500, 508, 534, 541], "ζ = 1": [34, 35, 35, 49, 49, 71, 71, 73, 73, 95, 95, 115, 169, 169, 200, 200, 204, 215, 215, 216, 228, 258, 258, 285, 492, 504, 504, 512, 519, 532]}, "(ζ, ζ, ζ)": {"ζ = 0": [0, 0, 0, 47, 47, 47, 58, 58, 64, 64, 64, 99, 157, 157, 157, 205, 205, 209, 209, 209, 244, 256, 256, 261, 492, 492, 507, 507, 538, 549], "ζ = 1/4*": [28, 28, 46, 46, 46, 50, 67, 67, 73, 76, 76, 103, 162, 162, 185, 207, 207, 207, 212, 212, 238, 248, 248, 268, 494, 494, 503, 503, 536, 548], "ζ = 1/2": [41, 41, 42, 42, 50, 55, 82, 82, 82, 82, 82, 122, 167, 167, 197, 204, 210, 210, 213, 213, 240, 240, 242, 273, 496, 496, 500, 500, 536, 547]}}, "density_of_states": {"bin_width_cm-1": 40, "percent_of_modes": [8, 20, 12, 0, 8, 22, 10, 0, 0, 0, 0, 0, 13, 7]}, "mean_frequency_cm-1": 215, "mean_frequency_by_element_cm-1": {"Na": 214, "Tl": 46, "Rh": 252, "F": 264}, "debye_temperature_of_the_mean_frequency_K": 412, "widest_gap_cm-1": 204, "branch_groups": [{"branches": 12, "range_cm-1": [0, 123], "kinetic_energy_percent": {"Tl": 50, "F": 37, "Rh": 12}}, {"branches": 12, "range_cm-1": [157, 285], "kinetic_energy_percent": {"F": 70, "Na": 24}}, {"branches": 6, "range_cm-1": [489, 549], "kinetic_energy_percent": {"F": 84, "Rh": 15}}], "zero_point_energy_meV_per_atom": 39.9, "vibrational_free_energy_meV_per_atom": {"50 K": 39, "100 K": 33, "200 K": 13, "298 K": -18, "600 K": -153, "1000 K": -390}, "vibrational_entropy_J_per_K_mol_atoms": {"50 K": 6.2, "100 K": 13.9, "200 K": 25.7, "298 K": 34.1, "600 K": 50.4, "1000 K": 62.8}, "isochoric_heat_capacity_J_per_K_mol_atoms": {"50 K": 8.3, "100 K": 14.2, "200 K": 19.7, "298 K": 22.1, "600 K": 24.1, "1000 K": 24.6}, "isochoric_specific_heat_at_298_K_J_per_g_K": 0.34, "mean_on_site_force_constant_N_per_m": {"Na": 65, "Tl": 30, "Rh": 588, "F": 109}, "rms_displacement_along_one_axis_at_298_K_Å": {"Na": 0.11, "Tl": 0.146, "Rh": 0.087, "F": 0.146}, "rms_displacement_along_one_axis_at_0_K_Å": {"Na": 0.061, "Tl": 0.044, "Rh": 0.035, "F": 0.073}}, "ground_state": {"method": "r²SCAN", "program": "dft", "energy_above_hull_meV_per_atom": 0, "magnetic_order": "none"}, "notes_on_the_results": {"notes": ["The zone's boundary is listed only where a wave doubles the cell. The softest mode there has 100% of its kinetic energy on Tl, and moves the atoms mostly along the wavevector. Tl moves furthest."]}, "run_times": {"this_property": ["r²SCAN single point (10 atoms, 6×6×6 k-mesh): 11 s on 4 vCPUs (AMD EPYC).", "r²SCAN single point, 12 runs: from 10 s (10 atoms, 6×6×6 k-mesh) to 28 s (20 atoms, 108 k-points) on 16 vCPUs (AMD EPYC), summing to 3.1 min.", "r²SCAN DFPT permittivity and Born charges with their ground state (10 atoms, 5×5×5 k-mesh, further k-points of its own for the field's response): 17 s on 4 vCPUs (AMD EPYC).", "phonopy, phonon spectrum and thermal properties from given force constants (10 atoms): 3 s on 4 vCPUs (Intel Xeon).", "phonopy, phonon density of states from given force constants (10 atoms): 2 s on 4 vCPUs (Intel Xeon).", "phonopy, phonon dispersion from given force constants (10 atoms): 2 s on 4 vCPUs (Intel Xeon).", "Together these used 53 vCPU-minutes."]}}